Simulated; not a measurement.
{"formula": "CaY2S3", "space_group": "Immm", "property": "optical response and colour of a metal", "method": {"name": "r²SCAN", "program": "dft", "known_error": "In our tests on 21 metals, its reflectance near 633 nm missed the measured one by 4 percentage points in the median, but by 19 to 28 in copper, TiN and AuAl₂, and in an earlier test by 38 in VN."}, "notes": ["The spectrum is that of independent particles, without local fields or spin–orbit coupling. The free electrons' damping isn't calculated, but taken as 0.1 eV. The transitions between bands are smeared by 0.1 eV, and their lifetimes, which would smooth peaks and dips, are left out.", "A reflectance is a flat surface's at normal incidence, and the colour is that of its mirror reflection in daylight. They and ε are means over polarisations. The film is free-standing and has that mean ε, and the sunlight is AM1.5G. The sphere is far smaller than the wavelength, and a value for a range is a mean over photon energy. The dip is the lowest clear local minimum from 390 to 750 nm, and its place is only rough.", "The lowest plasmon is taken as the first energy at which ε₁ rises through zero with an ε₂ under 2, or under 5 if that zero is sharp. The strongest peak of energy loss can lie far higher."], "structure": {"cell": {"a": 3.92, "b": 5.563, "c": 11.849}, "sites": [["Ca", "2a", 0, 0, 0], ["Y", "4i", 0, 0, 0.3352], ["S", "2d", 0.5, 0, 0.5], ["S", "4j", 0.5, 0, 0.1679]], "relaxed_in": "r²SCAN", "starting_structure": "a calculated one from the Alexandria database"}, "values": {"unscreened_plasma_energy_of_free_electrons_eV": 5.18, "least_unscreened_plasma_energy_over_polarisations_eV": 4.22, "polarisation_of_plasmon_and_onset": "along a", "lowest_plasmon_eV": 2.51, "interband_onset_eV": null, "width_of_clear_window_above_plasmon_eV": 1.66, "reflectance_percent": {"450 nm": 4, "550 nm": 53, "633 nm": 77, "650 nm": 79}, "permittivity_at_633_nm": {"ε1": -3.7, "ε2": 1.3}, "dip_in_reflectance": {"wavelength_nm": 440, "reflectance_percent": 4}, "interband_ε2": {"0.5 eV": 12, "0.75 eV": 22, "1 eV": 8.7, "1.25 eV": 3.2, "1.5 eV": 1.7, "2 eV": 0.94, "3 eV": 0.77, "5 eV": 3.8}, "plasmonic_quality_−ε1/ε2_at_633_nm": 2.8, "colour_CIELAB": {"L*": 78, "a*": 7, "b*": 78, "C*": 79}, "sunlight_absorbed_by_an_opaque_piece_percent": 34, "daylight_through_a_10_nm_film_percent": 87, "width_of_hyperbolic_range_eV": 0.0, "absorption_of_a_small_sphere_in_water_um2_per_um3": {"400 to 700 nm": 48, "700 to 1350 nm": 7.4}, "mean_interband_ε2_from_800_to_2500_nm": 10}, "ground_state": {"method": "r²SCAN", "program": "dft", "energy_above_hull_meV_per_atom": 17, "magnetic_order": "none"}, "notes_on_the_results": {"notes": ["The free electrons' plasma energy is 5.18 eV (5.6 along a, 5.6 along b and 4.2 along c). The plasmon is given for light polarised along a, where the crystal conducts best. With the transitions between bands, the lowest plasmon lies at 2.51 eV, where that polarisation's ε₁ rises through zero and ε₂, with the free electrons' part, is 0.80. By axis, the lowest plasmons are: 2.51 eV along a, 2.43 eV along b and 2.61 eV along c.", "Up to 8 eV, the mean ε₂ of the transitions between bands has a local peak of 23 at 0.8 eV. For light polarised along a, the ε₂ of the transitions between bands is already over 1 at 0.3 eV, the lowest energy that is looked at, so no onset is given. But it falls under 1 higher up. Counting only energies below 5 eV, it stays there longest from 1.23 eV, and that stretch ends at 4.17 eV. It stays under 1 from the plasmon up to 4.17 eV, which is a clear window of 1.66 eV.", "At 633 nm, depending on the polarisation, it reflects 81% along a, 78% along b and 72% along c, a contrast of 9 points.", "Between 0.5 and 5 eV, a small sphere of it in water absorbs with its most prominent peak at 1.96 eV, where its cross-section for each volume is 158 μm² per μm³ and ε is −3.7 + 0.98i for the polarisation that absorbs most. The sphere's plasmon needs ε₁ near −3.5 and a small ε₂.", "From 2.43 eV to 2.61 eV, ε₁ is negative for one polarisation and positive for another. But to count as hyperbolic it has to be larger in size than ε₂ in both, and no such range is 0.05 eV wide. Within that stretch it comes nearest at 2.51 eV, where ε is 0.01 + 0.80i along a, 0.39 + 0.78i along b and −0.51 + 1.1i along c.", "The remaining notes are on the crystal's structure and ground state.", "The crystal lies 17 meV per atom above another structure of this formula, one built by analogy with a form of CaSm₂S₃, in space group P-3m1."]}, "run_times": {"this_property": ["r²SCAN single point with independent-particle optics (6 atoms, 480 k-points, 240-point k-mesh for the optics, 80 bands, k·p interpolation between the k-points): 55 s on 4 vCPUs (AMD EPYC)."]}}